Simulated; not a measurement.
{"formula": "SrClF", "space_group": "P4/nmm", "property": "electronic permittivity and Born charges", "method": {"name": "HSE06 perturbation theory, with the ions held, on the structure from r²SCAN", "program": "dft", "known_error": "In our tests of HSE06 on 19 crystals without moments, the electronic permittivity was typically 2% from the measured one, and at worst 35% too low."}, "notes": ["The indices and the reflectance, at normal incidence, hold well below the gap and above the vibrations, and the polarisability is by Clausius and Mossotti's relation. A single permittivity is a mean over directions, and the single index and the reflectance follow from the mean electronic permittivity. The principal indices are listed lowest first, and the birefringence is their spread.", "Tensors have x along a and y in the plane of a and b, and a Born tensor is that of the atom at its site's listed position, with a row for each direction of the field.", "The structure's stability wasn't tested in HSE06.", "The remaining notes are on the crystal's structure and ground state.", "The gap of a halide in r²SCAN is typically 25 to 35% too narrow, by our tests."], "structure": {"origin_choice": 2, "cell": {"a": 4.124, "c": 6.98}, "sites": [["Sr", "2c", 0.25, 0.25, 0.2002], ["Cl", "2c", 0.25, 0.25, 0.6453], ["F", "2a", 0.75, 0.25, 0]], "relaxed_in": "r²SCAN", "starting_structure": "a measured one from the Crystallography Open Database"}, "values": {"electronic_permittivity": 2.72, "refractive_index": 1.65, "principal_refractive_indices": [1.635, 1.654, 1.654], "birefringence": 0.019, "reflectance_below_the_gap": 0.06, "electronic_polarisability_Å3_per_formula_unit": 5.15, "electronic_permittivity_tensor": [[2.74, 0, 0], [0, 2.74, 0], [0, 0, 2.67]], "born_charges_e": [{"site": "Sr", "mean": 2.53}, {"site": "Cl", "mean": -1.19, "tensor": [[-1.25, 0, 0], [0, -1.25, 0], [0, 0, -1.07]]}, {"site": "F", "mean": -1.34, "tensor": [[-1.28, 0, 0], [0, -1.28, 0], [0, 0, -1.46]]}]}, "measured": ["The measured refractive index is 1.63, for light polarised along c, on a powder (Swanson et al., NBS Monograph 25, Section 10, 1972).", "The measured refractive index is 1.644, for light polarised in the basal plane, on a powder (Swanson et al., NBS Monograph 25, Section 10, 1972).", "An index that is measured with visible or near-infrared light lies above its long-wavelength limit, and the more so the nearer the light is to the gap.", "Measured: electronic permittivity 2.71 (in the basal plane).", "Measured: refractive index 1.627 (at 589 nm, least principal value).", "Measured: refractive index 1.651 (tetragonal, at 589 nm, in the basal plane)."], "ground_state": {"method": "r²SCAN", "program": "dft", "energy_above_hull_meV_per_atom": 0, "magnetic_order": "none"}, "run_times": {"this_property": ["HSE06 single point (6 atoms, 36 k-points): 7 s on 16 vCPUs (AMD EPYC).", "HSE06 DFPT permittivity and Born charges with their ground state (6 atoms, 36 k-points, further k-points of its own for the field's response): 19 s on 16 vCPUs (AMD EPYC).", "Together these used 6.9 vCPU-minutes."]}}